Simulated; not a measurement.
{"fragment": "Al(CH3)2Cl", "formula": "AlC2H6Cl", "covered_by": "iPr-amd*, 2 in the cell, or 1.2 a nm²", "abbreviations": {"iPr-amd": "N,N'-diisopropylacetamidinate, C8H17N2"}, "face": "NiAl(110)", "about": "Part of a network of reactions for the thermal atomic layer deposition of NiAl on itself. The slab was cut from the crystal at rev-vdW-DF2's lattice (a = 2.881 Å), and is 6.2 Å thick, with its lowest 50% of atoms held and Al and Ni outermost. In rev-vdW-DF2 it had the lowest surface energy of 8 endings of 5 low-index faces that aren't polar, each in its smallest cell, at chemical potentials midway between those of the film's equilibria with its two neighbouring solids. In rev-vdW-DF2's tests of this slab with Cl, CO and an adatom, a finer k-mesh than the energies' moved an energy of adsorption by up to 0.02 eV (1.2%), a wider cell (where the site was the same) by 0.01 eV (1.1%), and more held layers by 0.04 eV (2.9%), where the percentages are of those energies' mean size.", "method": "Plane-wave PAW DFT in our DFT code. rev-vdW-DF2 made the structures and vibrations, from starts that learned potentials proposed, and r²SCAN+rVV10, optB88-vdW and RPBE are single points on those structures. optB88-vdW is close kin to rev-vdW-DF2, so their agreement shows little. RPBE has no dispersion, so it binds large fragments too weakly, to the slab and to each other. A star marks what is adsorbed. Energies are electronic, with no zero-point energy unless they say so. PET-MAD ran with D3 dispersion. The slab is Al56Ni56, with its lowest 56 atoms held, in a cell of 1.64 nm² by 25 Å, with a dipole correction. Its k-mesh is 2×2 shifted for structures and 3×3 for energies, which are extrapolated from a Gaussian smearing of 0.2 eV. Each energy had a search for lower electronic states. rev-vdW-DF2's also tested for a magnet, and the other methods have spin only where it found one. In a bond or a structure the slab's atoms are marked (s) and the layer's (l), and z is from the slab's highest atom under the layer alone. Atoms count as bonded within 1.22 times the sum of their covalent radii plus 0.1 Å, and hollows of different stacking aren't told apart. Wavenumbers are with the slab held still, so by the reduced mass the stretch of a bond to one of its atoms is too low, by up to about half where that atom is much the lighter. The layer is held still too, so the stretch of a heavy atom's bond to one of its light atoms can be several times too low. The layer's copies are spectators, and whatever the equation names is added to them. Every structure has that same count, which stay whole on the slab but are arranged anew, and its energy is taken against the layer alone, as its own search arranged it, which needn't be the lowest way. What is added can squeeze the spectators into the rest of a small cell, which can cost more than on a wide face at this coverage. Only a metal atom that is added, bare or in a complex, may bond to spectators, and not if one of its ligands is their like. Any other bond to one counts as another species, and so as another step. Whether such a layer would form, or last at a process's temperature, isn't tested here.", "the_layer_alone_in_rev-vdW-DF2": {"copies_by_their_bonds": {"N to 1 Al (×2)": 2}}, "known_errors": ["Against 9 binding energies of H, O and small molecules on Ru, Rh and Ir, derived from measurements, the mean absolute error was 0.33 eV (29% of the mean size) in rev-vdW-DF2, 0.49 (43%) in r²SCAN+rVV10, 0.33 (29%) in optB88-vdW and 0.29 (25%) in RPBE. In rev-vdW-DF2, all of them were too strong. RPBE's error is mostly that of NH₃ and two alkanes, which it binds too weakly or not at all. In rev-vdW-DF2, 7 differences between them of over 0.2 eV (0.61 on average) were 25% off, and 100% had the right sign. So rev-vdW-DF2 missed our pass mark (0.2 eV and 25%, with differences under 50% off and 85% right in sign). Trends between faces are barely tested. No measured case had a halogen, a precursor or a large ligand, or was on Mo or a compound.", "In all 26 whole reactions that were checked against tabulated enthalpies (of metal halides, carbonyls and RuO₄), all four methods put the way from the gaseous precursor to the film too far uphill, by a mean 1.6 to 1.9 eV a molecule (47% to 57% of the mean size). Their spread doesn't show this error, and how it's shared among the steps is unknown.", "That check is of clean faces. Among spectators only two values were checked, water's binding among O on Ru and CO's barrier to burning among O on Rh (with 0.44 of a layer, against the measured 0.5), and the mean absolute error was 0.18 eV (20% of the mean size) in rev-vdW-DF2, 0.33 (37%) in r²SCAN+rVV10, 0.18 (21%) in optB88-vdW and 0.27 (30%) in RPBE. These are too few for a pass.", "A lower arrangement may exist. A fragment that is no step's reactant has seldom had such a start.", "Of 161 random states and tops on covered faces, a search twice as long from another seed found one lower by over 0.1 eV for 29 (18%), by 1.12 eV at most, and only a higher one for 25. It found one for 1 of the 2 that had none.", "In 14 random cases with no spin in the narrower cells, VASP's r²SCAN+rVV10 gave the saddles' heights over their two ends within 0.008 eV of this program's on average (1.0% of their mean size), and 0.04 eV at worst."], "search": "The learned potential PET-MAD relaxed 56 starts, and then 32 changes to the lowest. The starts brought the free molecule down onto the layer or into a hole in it, or took its poses from the clean face, so a lower form may lie behind a barrier. Some were set aside, as it broke up (2 starts). Another learned potential relaxed the lowest again. DFT relaxed 5 of the proposed structures.", "reaction": "Al(CH3)2Cl(g) → Al(CH3)2Cl*", "its_energy_eV": {"covered": {"rev-vdW-DF2": -0.91, "r²SCAN+rVV10": -1.18, "optB88-vdW": -0.95, "RPBE": 0.98, "range": "2.16 eV, 215% of their mean size (0.27 eV without RPBE)", "signs": "differ, but only by RPBE's"}, "clean": {"rev-vdW-DF2": -1.16, "r²SCAN+rVV10": -1.28, "optB88-vdW": -1.21, "RPBE": -0.26}}, "rise_from_the_clean_face_eV": {"rev-vdW-DF2": 0.24, "r²SCAN+rVV10": 0.1, "optB88-vdW": 0.27, "RPBE": 1.23, "range": "1.13 eV, 246% of their mean size (0.17 eV without RPBE)", "signs": "agree"}, "entrance": "PET-MAD pressed the molecule through the layer onto the slab and lifted it off in several ways, and DFT relaxed only the highest point of the lowest one or two, with the height of its centre held and springs that keep its bonds from stretching far, which can raise it. A point whose layer then moved by over 0.8 Å is passed over, so the easiest way in may be lower. It lay 6.2 Å from the slab, and at -0.29 eV against the free molecule in rev-vdW-DF2. So no clear barrier over the gas was seen, but the potential may hide one further in. The layer moved by up to 0.4 Å in that relaxation, so a point further in may lie higher.", "in_rev-vdW-DF2": {"bonded": "Al to 2 Al and 1 Ni; Cl to 1 Al", "bonded_on_the_clean_face": "Al to 1 Al and 1 Ni; Cl to 1 Al", "bonds_to_the_slab_Å": {"Al1–Ni(s)": [2.52], "Al1–Al(s)": [3.08, 3.12], "Cl10–Al(s)": [2.46]}, "own_bonds_Å": {"Al1–C2": 1.99, "Al1–C6": 2.0, "Al1–Cl10": 2.38}, "bader_charge_e": -0.24, "bader_charges_e": {"Al1": 2.12, "C2": -0.67, "C6": -0.7, "Cl10": -0.86}, "work_function_eV": {"the_layer_alone": 3.48, "with_it": 3.76}, "wavenumbers_cm-1": "61 66 84 111 131 134 139 163 201 213 220 274 533 578 610 629 662 691 1145 1158 1385 1389 1392 1399 2892 2908 2967 2983 2996 3020", "to_the_nearest_spectators_Å": ["H5–H(l) 2.42", "Al1–H(l) 3.04"], "structure_Å": "Al1 0.00 0.00 2.06; C2 1.53 0.79 3.05; H3 1.37 0.69 4.14; H4 1.68 1.86 2.82; H5 2.47 0.27 2.79; C6 -1.79 0.21 2.92; H7 -2.44 -0.65 2.68; H8 -2.36 1.12 2.66; H9 -1.63 0.22 4.02; Cl10 0.39 -2.32 2.41; Al(s) -1.72 1.20 -0.25; Al(s) 0.67 -2.17 -0.02; Ni(s) 0.57 0.30 -0.37; H(l) 4.56 1.42 2.43; H(l) -0.73 2.74 3.17"}, "notes": ["Some of the clean face's values are from a cell of another width."], "run_times": ["a search for a fragment's layers with the learned potential PET-MAD (274 atoms): 4,321 s on 16 vCPUs (AMD EPYC).", "anneals by molecular dynamics, and relaxations with a learned potential, and not DFT (166 atoms): 145 s on one shared H100.", "relaxations with a learned potential, and not DFT, 2 runs (166 to 176 atoms): 3 to 4 s each on one shared H100.", "rev-vdW-DF2 relaxation of a slab in our DFT code, 9 runs (166 to 176 atoms): 202 to 1,444 s each on 16 vCPUs (AMD EPYC, Intel Xeon).", "rev-vdW-DF2 single point on a slab in our DFT code, with a search for lower electronic states, 6 runs (166 to 176 atoms): 44 to 1,193 s each on 16 vCPUs (AMD EPYC, Intel Xeon).", "a search for a fragment's poses with the learned potential PET-MAD (122 atoms): 1,490 s on 16 vCPUs (Intel Xeon).", "a search for a fragment's poses among spectators with the learned potential PET-MAD (176 atoms): 2,486 s on 16 vCPUs (Intel Xeon).", "r²SCAN+rVV10 single point on a slab in our DFT code, with a search for lower electronic states, 4 runs (166 to 176 atoms): 388 to 757 s each on 16 vCPUs (AMD EPYC, Intel Xeon).", "optB88-vdW single point on a slab in our DFT code, with a search for lower electronic states, 4 runs (166 to 176 atoms): 57 to 278 s each on 16 vCPUs (AMD EPYC, Intel Xeon).", "RPBE single point on a slab in our DFT code, with a search for lower electronic states, 4 runs (166 to 176 atoms): 63 to 152 s each on 16 vCPUs (AMD EPYC, Intel Xeon).", "rev-vdW-DF2 force constants of an adsorbate by finite differences in our DFT code, 2 runs (176 atoms): 1,283 to 1,295 s each on 16 vCPUs (Intel Xeon).", "rev-vdW-DF2 relaxation with a molecule's height held in our DFT code, with the learned potential PET-MAD choosing the steps, 2 runs (176 atoms): 265 to 842 s each on 16 vCPUs (Intel Xeon)."]}